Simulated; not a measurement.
{"material": "amorphous Si₆₁Li₂₅B₁₄ oxide", "nominal_atomic_percent": {"B": 5.48, "Li": 9.78, "O": 60.86, "Si": 23.87}, "how_its_cells_were_made": "The learned potential PET-MAD-S 1.6 cooled 6 melts of about 100 atoms (starting temperature 4100 to 4500 K) at 110 to 120 K/ps, with its pressure corrected to DFT's, to 45% of their starting temperature, and then to 300 K in a few ps. VASP, in r²SCAN+rVV10 without spin, then relaxed each glass's atoms and volume at 0 K. Springs kept the hot anions from pairing. So fast a quench leaves more disorder than a real glass has, and the composition may really crystallise or unmix.", "cell": "Number 4 of 6. One cell's values scatter about the glass's.", "atoms_in_the_cell": {"B": 5, "Li": 11, "O": 61, "Si": 24}, "structure": {"method": "A learned potential's quench, last relaxed in r²SCAN+rVV10 by our DFT code.", "cubic_cell_side_angstrom": 11.164, "positions_angstrom": {"B": [[11.05, 7.12, 1.58], [7.43, 6.78, 3.59], [7.4, 6.51, 6.06], [3.6, 1.04, 4.96], [7.1, 0.62, 4.33]], "Li": [[7.99, 1.95, 6.0], [5.83, 6.69, 9.06], [10.28, 7.49, 9.41], [4.36, 8.58, 8.59], [2.39, 2.54, 3.45], [2.61, 6.95, 4.54], [1.28, 7.71, 7.25], [3.28, 6.45, 1.62], [5.79, 1.41, 6.74], [2.08, 4.11, 0.56], [3.62, 6.6, 6.99]], "O": [[10.0, 3.5, 0.55], [8.07, 7.97, 3.56], [0.35, 4.96, 4.43], [1.92, 6.35, 6.13], [3.95, 10.87, 5.38], [6.4, 5.94, 10.99], [10.31, 5.11, 9.56], [1.5, 10.04, 5.76], [9.32, 10.2, 3.04], [1.45, 6.13, 8.97], [4.6, 4.52, 6.63], [0.22, 7.72, 0.34], [9.07, 9.87, 7.08], [6.97, 10.49, 10.96], [1.25, 3.55, 9.61], [4.01, 1.37, 3.58], [2.35, 8.53, 1.63], [2.94, 5.69, 11.15], [8.73, 9.05, 9.62], [4.17, 10.2, 2.34], [2.3, 3.8, 5.62], [4.95, 1.17, 1.17], [10.87, 1.22, 10.85], [1.59, 10.54, 3.18], [3.45, 2.38, 10.53], [8.93, 5.96, 0.46], [6.0, 1.5, 9.94], [8.27, 0.42, 8.95], [5.62, 3.54, 0.28], [7.09, 6.19, 2.39], [4.02, 6.65, 8.79], [4.23, 2.01, 5.84], [6.78, 0.52, 5.59], [1.17, 10.22, 11.07], [3.12, 8.69, 4.22], [2.48, 8.15, 10.17], [2.13, 1.26, 4.94], [10.13, 1.4, 2.16], [3.12, 2.83, 7.98], [1.49, 3.62, 2.3], [7.49, 8.15, 0.58], [7.07, 6.16, 4.76], [0.33, 4.52, 7.2], [0.19, 5.84, 1.83], [5.74, 4.46, 8.94], [8.36, 1.28, 4.08], [10.48, 7.93, 2.51], [10.62, 7.79, 7.58], [6.11, 8.48, 9.4], [3.46, 8.59, 6.89], [10.82, 0.54, 4.57], [10.17, 8.62, 5.02], [6.41, 0.25, 3.18], [1.71, 0.94, 9.24], [6.81, 5.82, 7.09], [8.3, 1.52, 0.22], [6.85, 3.05, 6.94], [2.46, 5.94, 3.13], [8.25, 7.49, 6.38], [10.76, 10.57, 8.96], [7.98, 4.03, 10.16]], "Si": [[0.55, 4.8, 8.78], [2.81, 9.52, 2.84], [1.17, 4.98, 5.84], [1.17, 0.01, 4.64], [9.52, 8.68, 3.54], [9.2, 10.27, 8.62], [3.09, 9.54, 5.69], [4.97, 2.11, 11.07], [1.15, 5.04, 2.95], [2.38, 2.41, 9.31], [2.83, 6.54, 9.83], [6.09, 4.36, 7.33], [7.22, 9.0, 10.37], [6.42, 4.43, 10.38], [3.54, 3.29, 6.48], [0.55, 0.14, 10.03], [7.4, 0.72, 10.3], [4.92, 0.45, 2.62], [9.81, 1.9, 0.68], [1.54, 8.68, 0.21], [7.48, 6.58, 0.87], [9.59, 8.4, 6.54], [9.65, 0.56, 3.45], [9.35, 4.63, 10.78]]}}, "density": {"method": "The volume that VASP's r²SCAN+rVV10 gave after the learned potential's quench.", "known_error": "It was 4% from the measured density (root mean square) in 45 oxide glasses and dense films.", "g_per_cm3": 2.12}, "thermal_conductivity": {"method": "Calculated by the harmonic theory of Allen and Feldman, in r²SCAN+rVV10 without spin, by our plane-wave PAW DFT code. That relaxed the cell's atoms again at its volume, to 0.003 eV/Å, and found its force constants by perturbation theory, at 500 eV and Γ. They were interpolated to 4×4×4 wavevectors, with the long-ranged forces of the Born charges. A mode's diffusivity sums its couplings to the others by the heat flux, and we gave that sum's delta function a Gaussian's standard deviation of 1.5 meV, which is four spacings of the lower half of the modes. The modes have Bose–Einstein statistics, and the structure is frozen at every temperature. Anharmonicity, the long free paths of sound waves, any electrons' heat and a film's interfaces are left out.", "known_error": "It usually reads low, and it failed its check on films. For about 55 bulk oxide glasses at room temperature, it gave a median 0.8 of the measured value, and 0.65 to 1.1 for eight in ten. About a quarter of those were measured as diffusivities, which we multiplied by our own heat capacities. For 19 oxide and nitride films the median was 0.8 too, but that range was 0.5 to 1.6, and it predicted the changes between one laboratory's films no better than assuming none. In–Zn and In–Ga–Zn oxides read 0.45 to 0.75, and no oxide of Hf or Zr could be checked. Other temperatures are nearly unchecked, and the cold values can be much lower still, as Si₃N₄'s was at 100 K.", "at_300_k_w_per_m_k": 0.888, "along_x_y_and_z_at_300_k_w_per_m_k": [0.827, 0.869, 0.966], "by_temperature_w_per_m_k": {"100 K": 0.452, "150 K": 0.62, "200 K": 0.738, "250 K": 0.824, "300 K": 0.888, "400 K": 0.975, "500 K": 1.03, "600 K": 1.07}}, "dielectric_response": {"method": "Perturbation theory in r²SCAN+rVV10 by our DFT code, on a shifted 2×2×2 mesh, with the ions' part from the harmonic modes at Γ. One soft mode can dominate that part in a cell.", "known_error": "These weren't themselves checked against measurements. In 356 oxide cells both constants were a median 2% above those of a method in VASP, whose static constant erred by about 25% against measured oxides. That one was 1.6 to 1.8 times too high for five of nine films with much La or Zr, and only 0.4 to 0.6 of the four highest measured constants, those of Nb₂O₅, SrTa₂O₆, LaLuO₃ and a bismuth borate.", "electronic_dielectric_constant": 2.17, "static_dielectric_constant": 4.73, "mean_born_charges_e": {"B": 2.25, "Li": 1.03, "O": -1.6, "Si": 3.12}}, "run_times": ["r²SCAN+rVV10 relaxation, perturbation theory with a field and Allen–Feldman sums in our DFT code (101 atoms): 287 s on 16 vCPUs (AMD EPYC)."]}